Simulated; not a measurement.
{"molecule": "HfCl3(OSiMe3)", "what": "The cross section and rate for the ionisation of trichloro(trimethylsiloxo)hafnium by electrons, with its polarisability, in the gas", "formula": "C3H9Cl3HfOSi", "ligands": {"OSiMe3": "trimethylsiloxo"}, "about": "Each species is calculated as one molecule in vacuum, in its lowest form found. Molecules are chosen to fill series, and some have never been made.", "series": ["The ions of MCl3(OSiMe3), in the gas", "The ions of HfCl3X, in the gas"], "method": {"structure": "The lowest form found of the neutral, a singlet, from starts that the learned potential OrbMol-v2 proposed. It was relaxed in ωB97X-D3(BJ), in PySCF.", "cross_section": "The binary-encounter-Bethe (BEB) model of Kim and Rudd (Phys. Rev. A 50, 3954), a formula with no fitted constant, on the binding and kinetic energies of Hartree–Fock orbitals from PySCF 2.15.1. Those are in def2-TZVP. The level with the largest share (96%) of the orbital that ωB97X-D3(BJ)'s ion lacks is moved to ωB97M-V's vertical ionisation energy, as is any that lies above that, and the others keep Hartree–Fock's energies, which are often too deep. The rates depend strongly on those levels, so they're rougher than the peak. It's the total over all the ions that a collision gives, but leaves out excitation followed by autoionisation. Orbitals of like energies are listed together. Atoms beyond Ne have that basis uncontracted, and SBKJC core potentials, after Huo and Kim (Chem. Phys. Lett. 319, 576). Ionisation from those cores is left out.", "on_G₀W₀'s_levels": "The same sum, on ωB97X-D3(BJ)'s orbitals in that basis, with their binding energies from PySCF's G₀W₀ (density-fitted, by analytic continuation), and with no level moved. Each estimates a band of the photoelectron spectrum, without spin–orbit coupling, though beyond about 20 eV a real band often breaks up into satellites. Levels that DFT puts deeper than 40 eV only keep DFT's energies, and are marked so. A level's make-up is Löwdin's, in the free atoms' orbitals.", "dipole_and_polarisability": "ωB97M-V without its VV10 term, in PySCF, with all electrons in x2c-TZVPPall and diffuse functions. The polarisability is the electronic part alone, from the dipole in small static fields."}, "checks_against_measurements": ["On 1 measured peak cross section of a transition metal's compound, BEB on Hartree–Fock's levels is off by 0.30 Å² (2.0%), but that is too few to judge. BEB on G₀W₀'s levels is off by 9.7%.", "The rates, and the cross sections away from the peak, aren't checked.", "On 23 measured first photoelectron bands of transition metals' compounds (mostly closed shells), G₀W₀ is off by a mean of 0.25 eV (2.6%) and at most 0.7 eV, which passes the limit of 5% that was set beforehand. Their deeper levels aren't checked.", "On 16 measured polarisabilities (of hydrides, halides, three metallocenes and OsO4), ωB97M-V is off by a mean of 0.31 Å³ (3.6%), which passes the limit of 6% that was set beforehand, as do its trends. It had no case like this one, so this counts as unchecked."], "vertical_ionisation_energy_eV": {"ωB97M-V": 10.66, "PBE0-D3(BJ)": 10.23, "r²SCAN-D4": 9.87, "B2GP-PLYP-D3(BJ)": 10.66}, "Hartree–Fock_orbitals_[binding_eV,kinetic_eV,electrons]": [[11.9, 32.7, 4, "moved to the ionisation energy"], [12.5, 23.5, 2], [12.8, 23.8, 4], [13.4, 22.5, 6], [14.1, 26.6, 4], [14.7, 26.6, 4], [14.7, 34.4, 4], [14.9, 30.4, 2], [15.4, 28.6, 4], [16.0, 35.0, 4], [16.1, 25.3, 2], [19.1, 45.0, 2], [25.4, 33.0, 4], [26.6, 29.8, 2], [29.3, 15.7, 6], [35.4, 74.1, 2], [47.0, 43.1, 6], [83.5, 33.2, 2], [305.1, 435.9, 6], [559.7, 794.4, 2]], "BEB_cross_section_Å²": {"12 eV": 0.302, "15 eV": 2.15, "20 eV": 8.17, "30 eV": 16.5, "50 eV": 23.3, "70 eV": 24.8, "100 eV": 24.2, "200 eV": 19.1, "500 eV": 11.2, "1000 eV": 6.77}, "its_peak": {"eV": 74, "Å²": 24.9}, "BEB_rate_coefficient_for_Maxwellian_electrons_m³_per_s": {"kT = 2 eV": {"value": 3.3e-16, "with_the_methods'_highest_and_lowest_ionisation_energies": [3.3e-16, 4.3e-16]}, "kT = 3 eV": {"value": 3.5e-15, "with_the_methods'_highest_and_lowest_ionisation_energies": [3.5e-15, 4e-15]}, "kT = 5 eV": {"value": 2.7e-14, "with_the_methods'_highest_and_lowest_ionisation_energies": [2.7e-14, 3e-14]}, "kT = 10 eV": {"value": 1.6e-13, "with_the_methods'_highest_and_lowest_ionisation_energies": [1.6e-13, 1.7e-13]}}, "on_G₀W₀'s_levels": {"G₀W₀_levels_[binding_eV,kinetic_eV,electrons,make-up]": [[11.1, 35.3, 4, "56% C 2p"], [11.7, 23.8, 2, "100% Cl 3p"], [12.0, 24.6, 4, "85% Cl 3p"], [12.4, 23.9, 6, "85% Cl 3p"], [13.0, 27.3, 4, "75% Cl 3p"], [13.4, 36.7, 4, "29% O 2p, 25% C 2p"], [13.6, 30.3, 2, "50% Cl 3p"], [13.8, 29.8, 2, "35% Cl 3p, 29% C 2p"], [14.0, 27.4, 2, "59% C 2p, 39% H 1s"], [14.4, 29.3, 4, "51% C 2p, 30% H 1s"], [14.8, 29.3, 4, "44% C 2p, 23% H 1s"], [15.1, 26.0, 2, "54% C 2p, 23% H 1s"], [17.1, 42.6, 2, "49% O 2p"], [22.5, 33.9, 4, "52% C 2s, 37% H 1s"], [23.3, 30.4, 2, "49% C 2s, 32% H 1s"], [24.6, 15.8, 6, "89% Cl 3s"], [29.8, 74.6, 2, "75% O 2s"], [42.6, 43.0, 6, "97% Hf 5p", "DFT's"], [74.8, 33.6, 2, "98% Hf 5s", "DFT's"], [279.2, 435.5, 6, "99% C 1s", "DFT's"], [523.4, 793.8, 2, "100% O 1s", "DFT's"]], "BEB_cross_section_Å²": {"12 eV": 0.216, "15 eV": 3.25, "20 eV": 10.2, "30 eV": 19.4, "50 eV": 26.6, "70 eV": 28.0, "100 eV": 27.0, "200 eV": 21.2, "500 eV": 12.3, "1000 eV": 7.39}, "its_peak": {"eV": 72, "Å²": 28.0}, "BEB_rate_coefficient_for_Maxwellian_electrons_m³_per_s": {"kT = 2 eV": 4.3e-16, "kT = 3 eV": 4.5e-15, "kT = 5 eV": 3.4e-14, "kT = 10 eV": 1.9e-13}, "agreement": "Its first level, at 11.07 eV, is 4% above ωB97M-V's vertical ionisation energy without its spin–orbit shift. Its peak is 13% above that on Hartree–Fock's levels, and its rate at kT = 3 eV is 29% above theirs."}, "in_ωB97M-V": {"dipole_moment_D": 3.22, "mean_polarisability_Å³": 21.5}, "atoms_in_ωB97X-D3(BJ)_Å": "Hf 0.000 0.000 0.000; Cl -0.691 -2.130 0.675; Cl -1.258 1.652 1.076; Cl 2.280 0.297 0.430; C -0.256 2.067 -3.961; Si -0.554 0.289 -3.498; C -2.320 -0.212 -3.806; C 0.641 -0.851 -4.356; O -0.278 0.153 -1.855; H -0.933 2.737 -3.409; H -0.426 2.225 -5.038; H 0.780 2.365 -3.735; H -3.016 0.442 -3.257; H -2.565 -0.145 -4.878; H -2.497 -1.250 -3.482; H 0.484 -1.896 -4.043; H 1.682 -0.578 -4.127; H 0.511 -0.803 -5.450", "run_times": ["ωB97X-D3(BJ) relaxations of a neutral species, with its vibrations, and its single points in four functionals and with spin–orbit coupling, and its ions at that structure, its Hartree–Fock orbitals and its dipole in small fields, in PySCF (18 atoms): 885 s on 16 vCPUs (AMD EPYC).", "ωB97X-D3(BJ) single points of a neutral and its cation, with the neutral's Hartree–Fock orbitals and G0W0 levels, in PySCF (18 atoms): 321 s on 16 vCPUs (Intel Xeon)."]}